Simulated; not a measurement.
{"formula": "GaBi", "space_group": "Fm-3m", "property": "Bader charges", "method": {"name": "r²SCAN+rVV10, with Bader's analysis of the density", "program": "our DFT code", "known_error": "In our tests on over 100 crystals, our DFT code's and VASP's mean charges of an element differed by 0.01 e in the median, and by about 0.3 e at most, in perchlorates, where our DFT code's match a calculation with all the electrons."}, "notes": ["A Bader charge is not an oxidation state: in a salt it's usually smaller, and in an alloy it also counts how the atoms share the space.", "Our own script averages the atoms' charges, and gives any maximum of the density on a bond between two like atoms of a non-metal or metalloid to those atoms.", "Electrons between the atoms, as in an electride, count as an atom's unless the density has a maximum there.", "The values leave out spin–orbit coupling."], "caution": "The crystal's structure or ground state is in some doubt; see the notes after the results.", "values": {"mean_charges_e": {"Ga": 0.09, "Bi": -0.09}, "mean_basin_volumes_Å3": {"Ga": 20.3, "Bi": 31.0}}, "structure": {"cell": {"a": 5.898}, "sites": [["Ga", "4a", 0, 0, 0], ["Bi", "4b", 0.5, 0.5, 0.5]], "relaxed_in": "r²SCAN+rVV10", "starting_structure": "a calculated one from the Alexandria database"}, "ground_state": {"method": "r²SCAN+rVV10", "program": "our DFT code", "energy_above_hull_meV_per_atom": 135, "magnetic_order": "none"}, "notes_on_the_results": {"notes": ["The remaining notes are on the crystal's structure and ground state.", "Another structure of this formula, one from the Materials Project in space group F-43m, lies 131 meV per atom below the crystal.", "Spin–orbit coupling takes the ground state's density of states at the Fermi level from 0.53 to 0.42 per eV per atom."]}, "run_times": {"this_property": ["Our DFT code, r²SCAN+rVV10 single point with Bader charges (2 atoms, 16×16×16 k-mesh): 9 s on 4 vCPUs (Intel Xeon)."]}}